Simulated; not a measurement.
{"formula": "BaLa2PtTe5", "space_group": "P4/mbm", "property": "band gap", "method": {"name": "HSE06, without phonons or spin–orbit coupling, but for the values that name the coupling", "program": "dft", "known_error": "In our tests on nine compounds of Pd, Pt or Ir without moments, none an oxide, fluoride or chloride, HSE06 missed the measured gap by 0.3 eV on average, either way."}, "notes": ["The change that spin–orbit coupling makes to the gap is from HSE06 made self-consistent with it."], "structure": {"cell": {"a": 8.7, "c": 7.898}, "sites": [["Ba", "2a", 0, 0, 0], ["La", "4h", 0.157, 0.657, 0.5], ["Pt", "2d", 0, 0.5, 0], ["Te", "2b", 0, 0, 0.5], ["Te", "8k", 0.3537, 0.8537, 0.2351]], "relaxed_in": "r²SCAN+rVV10", "starting_structure": "a calculated one from the Open Quantum Materials Database"}, "values": {"band_gap_eV": 0.67, "gap_type": "direct", "valence_top_at": "Γ", "conduction_bottom_at": "Γ", "least_direct_gap_eV": 0.67, "band_gap_with_spin_orbit_eV": 0.66, "least_direct_gap_with_spin_orbit_eV": 0.66}, "ground_state": {"method": "r²SCAN+rVV10", "program": "dft", "energy_above_hull_meV_per_atom": 110, "band_gap_eV": 0.44, "band_gap_with_spin_orbit_eV": 0.43, "magnetic_order": "none"}, "notes_on_the_results": {"notes": ["The coupling changes the ground state's gap by at most a third, and on average narrows its direct gaps by under a third of the least one, so the bands are taken not to be inverted by it."]}, "run_times": {"this_property": ["HSE06 single point with band energies (18 atoms, 36 k-points, bands at 2 k-points): 24 s on 32 vCPUs (AMD EPYC).", "HSE06 single point with band energies, 2 runs (18 atoms): 14 s (8 k-points, bands at 1 k-point) and 25 s (3×3×3 k-mesh, bands at 3 k-points) on 16 vCPUs (AMD EPYC).", "HSE06 single point (18 atoms, 36 k-points): 15 s on 32 vCPUs (AMD EPYC).", "HSE06 single point, 2 runs (18 atoms): 12 s (8 k-points) and 20 s (3×3×3 k-mesh) on 16 vCPUs (AMD EPYC).", "HSE06+SOC single point with band energies (18 atoms, 3×3×3 k-mesh, bands at 1 k-point): 9.2 min on 32 vCPUs (Intel Xeon).", "Together these used 5.6 vCPU-hours."]}}